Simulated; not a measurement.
{"formula": "K2AgPSe4", "space_group": "Fddd", "property": "Bader charges", "method": {"name": "r²SCAN+rVV10, with Bader's analysis of the density", "program": "our DFT code", "known_error": "In our tests on over 100 crystals, our DFT code's and VASP's mean charges of an element differed by 0.01 e in the median, and by about 0.3 e at most, in perchlorates, where our DFT code's match a calculation with all the electrons."}, "notes": ["A Bader charge is not an oxidation state: in a salt it's usually smaller, and in an alloy it also counts how the atoms share the space.", "Our own script averages the atoms' charges, and gives any maximum of the density on a bond between two like atoms of a non-metal or metalloid to those atoms.", "The remaining notes are on the crystal's structure and ground state.", "r²SCAN+rVV10 puts Cu's and Ag's filled d levels too high, so such a compound's gap is typically 0.6 to 1.1 eV too narrow, and can close."], "values": {"mean_charges_e": {"K": 0.82, "Ag": 0.29, "P": 0.5, "Se": -0.61}, "mean_basin_volumes_Å3": {"K": 22.2, "Ag": 24.9, "P": 14.8, "Se": 36.3}}, "structure": {"origin_choice": 2, "cell": {"a": 6.545, "b": 12.809, "c": 21.884}, "sites": [["K", "16g", 0.125, 0.125, 0.4397], ["Ag", "8a", 0.125, 0.125, 0.125], ["P", "8b", 0.125, 0.125, 0.625], ["Se", "32h", 0.0708, 0.275, 0.934]], "relaxed_in": "r²SCAN+rVV10", "starting_structure": "a calculated one, made by putting other elements into a structure from the Materials Project or the Crystallography Open Database and relaxing it with the learned potential PET-OMat"}, "ground_state": {"method": "r²SCAN+rVV10", "program": "our DFT code", "energy_above_hull_meV_per_atom": 22, "magnetic_order": "none"}, "run_times": {"this_property": ["Our DFT code, r²SCAN+rVV10 single point with Bader charges (16 atoms, 96 k-points): 16 s on 16 vCPUs (Intel Xeon)."]}}